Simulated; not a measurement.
{"property": "nucleation of a metal on a surface: a small cluster, flat against heaped", "metal": "Mn", "atoms": 2, "substrate": "Si(111), with one CH₃ on each top Si atom", "series": ["Mn clusters on Si(111), with one CH₃ on each top Si atom, by the number of atoms", "Clusters of 2 atoms on Si(111), with one CH₃ on each top Si atom, by the metal", "Clusters of 2 Mn atoms, by the substrate"], "slab": "The slab was cut from the bulk crystal, with 3 bilayers and an H-capped back. The lowest bilayer and its H are held. Its cell has 99 atoms. A cluster on top may be only metastable, and bindings can't be compared between metals here.", "method": "Plane-wave PAW DFT, with a dipole correction, a 2×2 k-mesh and 0.03 eV of Gaussian smearing, from which the energies are extrapolated to none. r²SCAN+rVV10 (cutoff 510 eV) chose the structures. PBEsol (510 eV) and rev-vdW-DF2 (510 eV) relaxed those again wherever they give a value, with no wider search. All are on r²SCAN+rVV10's lattice. HSE06+D3(BJ) (510 eV) gives single points on r²SCAN+rVV10's structures. In the DFT code each final energy had a search for lower electronic states with collinear spins, which doesn't try every magnetic order. There is no spin–orbit, zero-point or thermal term, and no vibrations were calculated. The free atom is in each method's lowest state, which needn't be the real atom's.", "search": "The learned potentials PET-MAD-S v1.6.0 and PET-OMat-S v1.0.0 (with D3) and a third one relaxed 406 random, grown and altered starts, some of them as deep as the lone adatom, and any that split or came within 4.3 Å of its periodic image was dropped. r²SCAN+rVV10 at 450 eV on a 1×1 k-mesh shifted off Γ began to relax 36 of their low structures, and went on with 22, of which 12 had the full settings. A potential also chose some of the relaxations' steps, but every structure here ends on DFT's own forces (at most 0.06 eV/Å, or 0.08 in the other relaxed methods). The lone adatom was relaxed from a structure that another search had found.", "definitions": "A cluster is heaped if an atom sits on top of others, or stands over 1.2 Å above one and clearly further from the slab, so an upright one counts. Any other is called flat, and can be tilted, puckered or even three-dimensional. Either may be a saddle. One under which a bond of the slab has parted counts apart, as reacted. Reactions, alloying and defects weren't searched for. But for their difference, the energies are of the lower of flat and heaped, and a positive binding is a gain.", "known_errors": "This method missed our own marks against measurements. In r²SCAN+rVV10, dimers' binding on metals had a median error of 47% (0.09 eV; always guessing the measured median gives 34%), too strong in 6 of 14, with the right sign in 10 of 11 changes over 0.1 eV. Lone atoms' binding, nearly all on metals, had a median error of 26% (0.53 eV; always guessing the measured median gives 15%), too strong in 21 of 26, with the right sign in 48 of 62 changes over 0.1 eV. Whether the flat cluster of six is the lower gave the observed wetting in 50 of 59 pairs, and wrongly said 'wets' in 9 and 'does not wet' in 0, while guessing that metals alone are wetted gets 50. No nitride, silica or passivated face was among these. A search of twice the effort from another seed, on 25 random pairs of this sort, ended over 0.1 eV lower for 8 of 129 structures and as much higher for 1 (by at most 1.2 eV, or 11% of that one's binding against free atoms). It found 6 forms that the first hadn't, and missed 3. With a denser mesh (and a metal one layer thicker) or a wider sheet, the binding per atom of 12 clusters of four against free atoms moved by at most 0.09 eV (2%). Heaped less flat moved by at most 0.11 eV (10% of its mean size), but for one case whose new search missed the lowest heap, by 2.0 eV.", "doubts": ["Some of these results are doubtful; see the notes after them."], "note": "Its flat form's atoms differ in height by 0.9 Å, so that form isn't a level layer.", "energies_eV": {"heaped less flat, for the whole cluster (positive if flat is lower)": {"r²SCAN+rVV10": 1.42, "PBEsol": 1.52, "rev-vdW-DF2": 1.31, "HSE06+D3(BJ)": 1.51}, "binding per atom, against lone adatoms": {"r²SCAN+rVV10": 0.17, "PBEsol": 0.18, "rev-vdW-DF2": 0.21, "HSE06+D3(BJ)": 0.14}, "binding of the last atom, against a lone adatom": {"r²SCAN+rVV10": 0.34, "PBEsol": 0.37, "rev-vdW-DF2": 0.42, "HSE06+D3(BJ)": 0.28}, "binding per atom, against free atoms": {"r²SCAN+rVV10": 1.85, "PBEsol": 3.18, "rev-vdW-DF2": 2.2, "HSE06+D3(BJ)": 0.85}}, "agreement_on_the_sign": {"heaped less flat, for the whole cluster (positive if flat is lower)": "all 4 methods agree", "binding per atom, against lone adatoms": "all 4 methods agree"}, "reacted_over_the_lowest_intact_in_r²SCAN+rVV10_eV": 1.04, "structures_in_r²SCAN+rVV10": {"surface_cell_ang": [[11.53, 0.0], [-5.77, 9.99]], "flat": {"shape": "a line", "raised_atoms": 0, "distances_between_neighbours_ang": [2.47], "each_atom's_nearest_in_the_slab_ang": ["Si 2.40, Si 2.41, Si 2.44, Si 2.46, Si 2.67, Si 2.70", "Si 2.39, Si 2.40, Si 2.42, Si 2.44, Si 2.66, Si 2.68"], "heights_over_the_clean_slab's_highest_atom_but_H_ang": [-3.45, -4.31], "largest_move_of_a_slab_atom_but_H_ang": 0.12, "atoms'_Hirshfeld_moments_muB": [2.8, 2.7], "moment_of_the_cell_muB": 6.0, "work_function_eV": 2.99, "binding_within_the_cluster_lifted_off_and_frozen_eV": 0.58, "binding_of_that_frozen_cluster_to_the_slab_eV": 3.13, "distance_to_its_periodic_image_ang": 9.6, "atoms_from_its_middle_ang": ["Mn 0.02 1.16 0.43", "Mn -0.02 -1.16 -0.43"], "nearest_slab_atoms_ang": ["Si 0.00 -3.42 -1.19", "Si -0.02 1.13 -1.96", "Si 0.02 -1.08 1.97", "Si 0.00 3.44 1.20", "Si 1.97 0.02 -1.15", "Si -2.00 0.03 -1.17", "Si -2.00 0.01 1.18", "Si 2.03 -0.02 1.21", "Si -1.92 -2.22 -1.95", "Si 1.92 2.24 1.97", "Si 1.91 -2.23 -1.95", "Si -1.92 2.25 1.97", "Si 0.00 -3.33 1.18", "Si -0.01 3.37 -1.17"]}, "heaped": {"shape": "a line", "raised_atoms": 1, "distances_between_neighbours_ang": [2.39], "each_atom's_nearest_in_the_slab_ang": ["Si 2.27, Si 2.44, Si 2.44, Si 2.48, Si 2.51", "H 2.27, H 2.31, Si 2.38, Si 2.39, Si 2.40, H 2.42, Si 2.45, Si 2.60"], "heights_over_the_clean_slab's_highest_atom_but_H_ang": [-3.67, -1.28], "largest_move_of_a_slab_atom_but_H_ang": 0.22, "atoms'_Hirshfeld_moments_muB": [2.7, 2.8], "moment_of_the_cell_muB": 6.0, "highest_filled_and_lowest_empty_level_on_the_mesh_from_the_vacuum_eV": [-2.94, -2.75], "binding_within_the_cluster_lifted_off_and_frozen_eV": 0.5, "binding_of_that_frozen_cluster_to_the_slab_eV": 1.79, "distance_to_its_periodic_image_ang": 11.5, "atoms_from_its_middle_ang": ["Mn 0.06 -0.08 -1.19", "Mn -0.06 0.08 1.19"], "nearest_slab_atoms_ang": ["H 1.15 0.53 3.05", "Si -0.13 0.04 -3.45", "H -1.16 0.91 3.05", "Si 2.02 1.10 0.68", "Si -0.01 -2.26 0.69", "Si -2.16 1.13 0.69", "H -0.34 -1.37 3.11", "Si 1.97 -1.12 -0.08", "Si 1.84 -1.08 -2.54", "Si -0.08 2.16 -0.11", "Si -1.98 -1.07 -0.14", "Si -0.07 2.23 -2.54", "Si -2.00 -1.10 -2.56", "C 1.93 1.17 2.61", "C -2.15 1.11 2.62", "C -0.02 -2.31 2.63", "H 1.72 2.19 2.95", "H -2.82 0.34 3.00", "H 0.97 -2.53 3.02"]}, "reacted": {"shape": "a line", "distances_between_neighbours_ang": [2.6], "each_atom's_nearest_in_the_slab_ang": ["Si 2.32, Si 2.32, Si 2.33, Si 2.34, Si 2.36, Si 2.36", "C 2.05"], "heights_over_the_clean_slab's_highest_atom_but_H_ang": [-2.32, 0.16], "slab_bonds_parted": {"C–Si": 1}, "largest_move_of_a_slab_atom_but_H_ang": 2.62, "atoms'_Hirshfeld_moments_muB": [2.2, -4.5], "moment_of_the_cell_muB": -2.0, "highest_filled_and_lowest_empty_level_on_the_mesh_from_the_vacuum_eV": [-3.83, -3.45], "distance_to_its_periodic_image_ang": 11.1, "atoms_from_its_middle_ang": ["Mn 0.33 -0.21 -1.24", "Mn -0.33 0.21 1.24"], "nearest_slab_atoms_ang": ["C -0.35 0.21 3.30", "Si -1.64 0.92 -0.75", "Si 2.32 -1.36 -1.55", "Si 0.36 2.09 -1.65", "Si -1.65 -1.39 -1.66", "Si 2.31 0.93 -0.64", "Si 0.31 -2.49 -0.65", "H 1.86 1.55 1.80", "H -1.13 -0.45 3.69", "H -0.54 1.21 3.70", "H 0.60 -0.13 3.72", "H 0.97 -2.11 1.76", "H -0.71 -2.61 1.66", "C 0.29 -2.78 1.24", "H 2.69 0.01 1.66", "C 2.64 1.02 1.24", "H -3.00 -1.46 1.45"]}}, "states_in_HSE06+D3(BJ)": {"flat": {"moment_of_the_cell_muB": 6.0, "work_function_eV": 2.81}, "heaped": {"moment_of_the_cell_muB": 6.0, "highest_filled_and_lowest_empty_level_on_the_mesh_from_the_vacuum_eV": [-2.84, -2.5]}, "clean slab": {"band_edges_from_the_vacuum_on_a_3x3_mesh_through_Gamma_eV": [-4.23, -2.56]}, "D3's_part_of_heaped_less_flat_which_can_jump_with_coordination_eV": 0.17}, "lone_adatom": {"binding_against_the_free_atom_eV": {"r²SCAN+rVV10": 1.69, "PBEsol": 3.0, "rev-vdW-DF2": 1.99, "HSE06+D3(BJ)": 0.72}, "in_r²SCAN+rVV10": {"each_atom's_nearest_in_the_slab_ang": ["Si 2.39, Si 2.41, Si 2.41, Si 2.45, Si 2.67, Si 2.67"], "heights_over_the_clean_slab's_highest_atom_but_H_ang": [-3.45], "largest_move_of_a_slab_atom_but_H_ang": 0.12, "atoms'_Hirshfeld_moments_muB": [2.9], "moment_of_the_cell_muB": 3.0, "work_function_eV": 2.95}}, "free_atom's_unpaired_electrons": {"r²SCAN+rVV10": 5.0, "PBEsol": 5.0, "rev-vdW-DF2": 5.0, "HSE06+D3(BJ)": 5.0}, "clean_slab_in_r²SCAN+rVV10": {"band_edges_from_the_vacuum_on_a_3x3_mesh_through_Gamma_eV": [-3.96, -2.72]}, "notes_on_the_results": {"doubts": ["The lone adatom lies 3.5 Å below the slab's highest atom but H, and so in the surface or a hollow of it.", "An atom of the flat cluster lies 4.3 Å below the slab's highest atom but H, and so in the surface or a hollow of it.", "An atom of the heaped cluster lies 3.7 Å below the slab's highest atom but H, and so in the surface or a hollow of it.", "The cluster that the energies use lies wholly beneath the slab's top layer, so they say nothing of how the metal binds to this surface or wets it.", "The program questioned the state or energy of the lone adatom in HSE06+D3(BJ) (excitonic_instability) and the flat cluster in HSE06+D3(BJ) (excitonic_instability)."]}, "run_times": ["relaxations with a learned potential, and not DFT, 4 runs (100 to 101 atoms): 1 to 10 s each on one shared H100.", "search for a cluster's structures on the learned potential PET-MAD-S v1.6.0, 2 runs (100 to 101 atoms): 715 to 758 s each on 8 vCPUs (AMD EPYC).", "search for a cluster's structures on the learned potential PET-OMat-S v1.0.0, 2 runs (100 to 101 atoms): 380 to 991 s each on 8 vCPUs (AMD EPYC).", "r²SCAN+rVV10 points of a first look at a cluster (first steps chosen on PET-MAD-S v1.6.0, corrected to them), in the DFT code, 10 runs (100 to 101 atoms): 119 to 522 s each on 8 vCPUs (AMD EPYC, AMD EPYC 9755, Intel Xeon).", "r²SCAN+rVV10 points of a first look at a cluster (first steps chosen on PET-OMat-S v1.0.0, corrected to them), in the DFT code, 15 runs (100 to 101 atoms): 123 to 573 s each on 8 vCPUs (AMD EPYC, AMD EPYC 9755, Intel Xeon).", "r²SCAN+rVV10 points that relax a cluster (first steps chosen on PET-OMat-S v1.0.0, corrected to them), in the DFT code, 5 runs (101 atoms): 194 to 708 s each on 8 vCPUs (AMD EPYC, Intel Xeon).", "r²SCAN+rVV10 points that relax a cluster (first steps chosen on PET-MAD-S v1.6.0, corrected to them), in the DFT code, 6 runs (100 to 101 atoms): 254 to 3,506 s each on 8 vCPUs (AMD EPYC, AMD EPYC 9755, Intel Xeon).", "r²SCAN+rVV10 points that relax a cluster, with the search for lower states (first steps chosen on PET-OMat-S v1.0.0, corrected to them), in the DFT code, 3 runs (101 atoms): 571 to 1,849 s each on 16 vCPUs (Intel Xeon).", "r²SCAN+rVV10 points that relax a cluster, with the search for lower states (first steps chosen on PET-MAD-S v1.6.0, corrected to them), in the DFT code, 4 runs (100 to 101 atoms): 256 to 3,775 s each on 16 vCPUs (AMD EPYC, Intel Xeon).", "r²SCAN+rVV10 points that relax a cluster, with the search for lower states, in the DFT code (101 atoms): 577 s on 16 vCPUs (AMD EPYC).", "search for a cluster's structures at the lone adatom's depth, on the learned potential PET-MAD-S v1.6.0, 4 runs (101 atoms): 122 to 214 s each on 16 vCPUs (AMD EPYC).", "search for a cluster's structures at the lone adatom's depth, on the learned potential PET-OMat-S v1.0.0, 4 runs (101 atoms): 95 to 195 s each on 16 vCPUs (AMD EPYC).", "r²SCAN+rVV10 points of a first look at a cluster (first steps chosen on PET-MAD-S v1.6.0, corrected to them), in the DFT code, 8 runs (101 atoms): 21 to 37 s each on one H100.", "r²SCAN+rVV10 points of a first look at a cluster (first steps chosen on PET-OMat-S v1.0.0, corrected to them), in the DFT code, 9 runs (101 atoms): 19 to 34 s each on one H100.", "r²SCAN+rVV10 points that relax a cluster (first steps chosen on PET-OMat-S v1.0.0, corrected to them), in the DFT code, 6 runs (101 atoms): 19 to 42 s each on one H100.", "r²SCAN+rVV10 points that relax a cluster (first steps chosen on PET-MAD-S v1.6.0, corrected to them), in the DFT code, 6 runs (101 atoms): 26 to 69 s each on one H100.", "r²SCAN+rVV10 points that relax a cluster, with the search for lower states (first steps chosen on PET-MAD-S v1.6.0, corrected to them), in the DFT code, 3 runs (101 atoms): 56 to 114 s each on one H100.", "r²SCAN+rVV10 points that relax a cluster, with the search for lower states (first steps chosen on PET-OMat-S v1.0.0, corrected to them), in the DFT code, 3 runs (101 atoms): 37 to 59 s each on one H100.", "PBEsol points that relax a cluster, with the search for lower states (first steps chosen on PET-MAD-S v1.6.0, corrected to them), in the DFT code (101 atoms): 53 s on one H100.", "rev-vdW-DF2 points that relax a cluster, with the search for lower states (first steps chosen on PET-MAD-S v1.6.0, corrected to them), in the DFT code (101 atoms): 34 s on one H100.", "HSE06+D3(BJ) single point of a cluster on its slab, with the search for lower states, in the DFT code, 4 runs (100 to 101 atoms): 43 to 59 s each on one H100.", "r²SCAN+rVV10 single points of a cluster lifted off its slab, with the search for lower states, in the DFT code, 2 runs (2 atoms): 18 to 19 s each on one H100.", "PBEsol points that relax a cluster, with the search for lower states (first steps chosen on PET-OMat-S v1.0.0, corrected to them), in the DFT code (101 atoms): 35 s on one H100.", "rev-vdW-DF2 points that relax a cluster, with the search for lower states (first steps chosen on PET-OMat-S v1.0.0, corrected to them), in the DFT code (101 atoms): 49 s on one H100.", "r²SCAN+rVV10 relaxation of a clean slab (99 atoms): 93 s on 16 vCPUs (AMD EPYC).", "test of whether clusters break a slab's bonds, on the learned potential PET-MAD-S v1.6.0 (103 atoms): 488 s on 4 vCPUs (AMD EPYC).", "test of whether clusters break a slab's bonds, on the learned potential PET-OMat-S v1.0.0 (103 atoms): 430 s on 4 vCPUs (AMD EPYC).", "drawing of a cluster's random starts, 14 runs (100 to 105 atoms): 3 to 5 s each on 4 vCPUs (AMD EPYC, Intel Xeon).", "r²SCAN+rVV10 points of a first look at a cluster, in the DFT code, 2 runs (100 atoms): 96 to 202 s each on 8 vCPUs (AMD EPYC, Intel Xeon).", "PBEsol relaxation of a clean slab, 2 runs (99 atoms): 16 to 75 s each on 16 vCPUs (AMD EPYC).", "PBEsol points that relax a cluster, with the search for lower states (first steps chosen on PET-MAD-S v1.6.0, corrected to them), in the DFT code (100 atoms): 285 s on 16 vCPUs (Intel Xeon).", "rev-vdW-DF2 relaxation of a clean slab, 2 runs (99 atoms): 27 to 80 s each on 16 vCPUs (AMD EPYC).", "rev-vdW-DF2 points that relax a cluster, with the search for lower states (first steps chosen on PET-MAD-S v1.6.0, corrected to them), in the DFT code (100 atoms): 415 s on 16 vCPUs (AMD EPYC).", "r²SCAN+rVV10 points that relax a cluster, with the search for lower states, in the DFT code (100 atoms): 17 s on one H100.", "PBEsol points that relax a cluster, with the search for lower states, in the DFT code (100 atoms): 26 s on one H100.", "rev-vdW-DF2 points that relax a cluster, with the search for lower states, in the DFT code (100 atoms): 21 s on one H100.", "r²SCAN+rVV10 single point of a clean slab, with the search for lower states, in the DFT code (99 atoms): 90 s on 16 vCPUs (AMD EPYC).", "r²SCAN+rVV10 states of a free atom in the DFT code (1 atoms): 39 s on 8 vCPUs (AMD EPYC).", "r²SCAN+rVV10 single point of a clean slab, for its band edges, in the DFT code (99 atoms): 9 s on one H200.", "PBEsol single point of a clean slab, with the search for lower states, in the DFT code (99 atoms): 69 s on 16 vCPUs (AMD EPYC).", "PBEsol states of a free atom in the DFT code (1 atoms): 24 s on 8 vCPUs (Intel Xeon).", "rev-vdW-DF2 single point of a clean slab, with the search for lower states, in the DFT code (99 atoms): 63 s on 16 vCPUs (AMD EPYC).", "rev-vdW-DF2 states of a free atom in the DFT code (1 atoms): 78 s on 8 vCPUs (Intel Xeon).", "HSE06+D3(BJ) single point of a clean slab, with the search for lower states, in the DFT code (99 atoms): 29 s on one H100.", "HSE06+D3(BJ) states of a free atom in the DFT code (1 atoms): 58 s on 8 vCPUs (Intel Xeon).", "HSE06+D3(BJ) single point of a clean slab, for its band edges, in the DFT code (99 atoms): 12 s on one H200."]}